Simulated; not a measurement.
{"formula": "Ba3CeMgS6", "space_group": "R-3c", "property": "spin–orbit splittings at the band edges", "method": {"name": "r²SCAN with spin–orbit coupling", "program": "dft", "known_error": "In our tests on 11 semiconductors with no atom heavier than tellurium, r²SCAN's split-off energies were typically 5% under the measured ones (in Carrier and Wei, arXiv:cond-mat/0403409), while its gaps are usually too narrow, and its spin splittings have had only one test against measurement (Sakano et al., arXiv:1205.3005)."}, "notes": ["The bands, and so the gap, were made self-consistent with spin–orbit coupling, with no atom moved.", "The crystal has an inversion, which with time reversal keeps every level twofold, so no band's spins are split.", "Coordinates of k are in the reciprocal axes of the conventional cell.", "The remaining notes are on the crystal's structure and ground state.", "r²SCAN leaves the 4f electron of trivalent Ce at the Fermi level, which can make an insulator a metal. A partly filled 4f shell has several states in r²SCAN, and a calculation can end in one that is up to 0.1 eV per atom above the lowest.", "The gap in r²SCAN+rVV10 is typically 20 to 30% too narrow, by our tests."], "caution": "The crystal's structure or ground state is in some doubt; see the notes after the results.", "values": {"r²SCAN_gap_without_the_coupling_eV": 1.19, "r²SCAN_gap_with_the_coupling_eV": 1.07, "valence_top_at": "near k = (0.33, 0.67, 0.17)", "conduction_bottom_at": "near k = (0.33, 0.67, 0.17)", "valence_spin_splitting_meV": 0, "valence_spin_splitting_coefficient_α_eV_Å": 0, "conduction_spin_splitting_meV": 0, "conduction_spin_splitting_coefficient_α_eV_Å": 0}, "structure": {"cell": {"a": 12.06, "c": 13.725}, "sites": [["Ba", "18e", 0.3797, 0, 0.25], ["Ce", "6a", 0, 0, 0.25], ["Mg", "6b", 0, 0, 0], ["S", "36f", 0.0257, 0.1812, 0.3829]], "relaxed_in": "r²SCAN+rVV10", "starting_structure": "a guess, made by putting other elements into another crystal's structure, and relaxing or resizing it with learned potentials"}, "ground_state": {"method": "r²SCAN+rVV10", "program": "dft", "energy_above_hull_meV_per_atom": 0, "magnetic_order": "none"}, "notes_on_the_results": {"notes": ["Without the coupling, neither edge is a threefold level that lies clear of the other bands, so no split-off energy is given.", "The remaining notes are on the crystal's structure and ground state.", "Its Ce comes out tetravalent, with no moment, which is doubtful in a compound without N, O, F or Cl: in our tests Ce was trivalent in all 30 such compounds that had a gap and a measured structure, though most of their formulas ask for that. So the real crystal, if it exists, may have moments on Ce, and then a narrower gap or none, whatever the method's usual error."]}, "run_times": {"this_property": ["r²SCAN single point, 2 runs (22 atoms): 17 s (3×3×3 k-mesh) and 32 s (80 k-points) on 4 vCPUs (Intel Xeon).", "r²SCAN single point with band energies, 2 runs (22 atoms, 3×3×3 k-mesh): 16 s (bands at 28 k-points) and 16 s (bands at 13 k-points) on 16 vCPUs (Intel Xeon).", "r²SCAN+SOC single point with band energies (22 atoms, 3×3×3 k-mesh, with a search for the band edges over many further k-points): 24 s on 16 vCPUs (Intel Xeon).", "Together these used 18 vCPU-minutes."]}}